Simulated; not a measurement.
{"formula": "LaF3", "space_group": "P-3c1", "property": "surface energy and band edges", "of": {"face": "(1 0 -1 0)", "termination": "F, with LaF at 0.19 Å, F at 0.35 Å and F at 1.94 Å beneath it as cut"}, "method": {"name": "r²SCAN on a slab, with HSE06 for the band edges that are marked so", "program": "dft", "known_error": "In our tests on ten faces, ionisation energies were on average 0.4 eV off in HSE06 and 0.8 in r²SCAN, and up to 1.1 and 1.7 too low (MgO), and seven faces' affinities 0.3 and 0.4 eV off on average, and up to 0.9 and 1.2; the surface energy is untested."}, "notes": ["The band edges are the crystal's own, and leave out the face's states in the gap.", "The cut breaks 22.7 La–F (2.42 to 2.63 Å) bonds per nm², for the two new faces together.", "The slab is bare and stoichiometric. A learned potential (PET-OMat) chose its cut and starting positions, from which r²SCAN relaxed it, with its middle held. A reconstruction may have been missed.", "The remaining notes are on the crystal's structure and ground state.", "The gap of a halide in r²SCAN is typically 25 to 35% too narrow, by our tests."], "caution": "Some of these results are doubtful; see the notes after them.", "values": {"surface_energy_J_per_m2": 0.79, "ionisation_energy_eV": 8.11, "electron_affinity_eV": 1.05, "ionisation_energy_hse06_eV": 9.13, "electron_affinity_hse06_eV": -0.65, "gap_at_face_eV": 6.71, "empty_surface_states_below_conduction_bottom_eV": 0.36, "tensile_surface_stress_averaged_over_directions_N_per_m": 1.1, "outer_atoms_move_out_from_slab_middle_A": {"F": 0.5}}, "measured": ["Measured on LaF3 (P-3c1): ionisation energy 11.7 eV (film, ultraviolet photoemission threshold)."], "structure": {"cell": {"a": 7.184, "c": 7.35}, "sites": [["La", "6f", 0.3419, 0, 0.25], ["F", "2a", 0, 0, 0.25], ["F", "4d", "1/3", "2/3", 0.1828], ["F", "12g", 0.0562, 0.3678, 0.9187]], "relaxed_in": "r²SCAN", "starting_structure": "a measured one from the Crystallography Open Database", "slab": {"atoms": 72, "thickness_A": 18.7, "surface_cell": {"a": 7.18, "b": 7.35, "gamma": 90.0}}}, "ground_state": {"method": "r²SCAN", "program": "dft", "energy_above_hull_meV_per_atom": 0, "magnetic_order": "none"}, "notes_on_the_results": {"notes": ["The lowest of the face's empty states lies only 1.41 eV under the vacuum level, and so may reach well outside the face.", "The gap is wider than any in our tests, so the band edges may be off by more than in those."]}, "run_times": {"this_property": ["The learned potential PET-OMat, first guess at the structure, which DFT may not use (24 atoms): 10 s on 4 vCPUs (AMD EPYC).", "The learned potential PET-OMat, screening and relaxations of candidate slabs, 3 runs (at most 128 atoms): from 2.0 min (1 face) to 12 min (12 faces) on 16 vCPUs (AMD EPYC), summing to 16 min.", "r²SCAN relaxation in a fixed cell, 6 runs (cell with vacuum): from 20 s (48 atoms, 9 k-points, 7 steps) to 1.7 min (120 atoms, 6 k-points, 8 steps) on 16 vCPUs (AMD EPYC), summing to 4.4 min.", "r²SCAN single point, 6 runs: from 10 s (24 atoms, 36 k-points) to 29 s (48 atoms, 4 k-points, cell with vacuum) on 4 vCPUs (AMD EPYC), summing to 1.8 min.", "r²SCAN single point, 6 runs (cell with vacuum): from 13 s (48 atoms, 9 k-points) to 52 s (120 atoms, 6 k-points) on 16 vCPUs (AMD EPYC), summing to 2.5 min.", "r²SCAN single point with band energies, 3 runs (cell with vacuum): from 26 s (72 atoms, 9 k-points, bands at 8 k-points) to 2.0 min (120 atoms, 6 k-points, bands at 17 k-points) on 16 vCPUs (AMD EPYC), summing to 3.4 min.", "r²SCAN single point with band energies, 2 runs (24 atoms, bands at 1 k-point): 10 s (18 k-points) and 10 s (3×3×3 k-mesh) on 4 vCPUs (AMD EPYC).", "HSE06 single point (24 atoms, 18 k-points): 18 s on 16 vCPUs (AMD EPYC).", "HSE06 single point, 2 runs (48 atoms, 4 k-points, cell with vacuum): 8.2 to 19 min each on 16 vCPUs (AMD EPYC).", "HSE06 single point (72 atoms, 4 k-points, cell with vacuum): 1.9 min on 16 vCPUs (AMD EPYC).", "Together these used 15 vCPU-hours.", "These runs were for 3 cuts of its faces together."]}}